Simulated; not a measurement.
{"formula": "YNi2Cu3", "space_group": "P6/mmm", "property": "electric field gradients and quadrupole couplings", "method": {"name": "r²SCAN", "program": "our DFT code", "known_error": "In our tests on 74 crystals, 83 quadrupole couplings of various elements lay typically 10% from the measured ones, and within 25% four times in five, though small ones can be far off."}, "notes": ["The gradients are for atoms at rest. Vzz is the tensor's principal value of largest size. A coupling is the size of eQVzz/h, for the isotope's tabulated quadrupole moment Q (Stone, IAEA, INDC(NDS)-0833, 2021).", "The gradient at Ni is less sure than the known error says. In our repeats of gradients over 0.3 × 10²¹ V/m² that passed our other checks, our DFT code's and VASP's sizes differed by over a quarter at 17 of 48 sites of Ni and 12 of 44 of Ir, against 4% of all others."], "caution": "Some of these results are doubtful; see the notes after them.", "values": {"sites": {"Y": {"Vzz_1e21_V_per_m2": 8.57, "asymmetry": 0.0}, "Ni": {"Vzz_1e21_V_per_m2": -0.78, "asymmetry": 0.0, "isotope": "61Ni", "quadrupole_coupling_size_MHz": 3.05, "highest_NQR_line_MHz": 1.52}, "Cu": {"Vzz_1e21_V_per_m2": 4.59, "asymmetry": 0.76, "Vzz_axis": "at right angles to c", "isotope": "63Cu", "quadrupole_coupling_size_MHz": 24.4, "highest_NQR_line_MHz": 13.3}}}, "structure": {"cell": {"a": 4.898, "c": 4.008}, "sites": [["Y", "1a", 0, 0, 0], ["Ni", "2c", "1/3", "2/3", 0], ["Cu", "3g", 0.5, 0, 0.5]], "relaxed_in": "r²SCAN", "starting_structure": "a calculated one from the Open Quantum Materials Database"}, "ground_state": {"method": "r²SCAN", "program": "our DFT code", "energy_above_hull_meV_per_atom": 0, "magnetic_order": "none"}, "notes_on_the_results": {"notes": ["By Löwdin's projections, Cu's d orbitals hold 9.73 electrons, and dxy + dx²−y² − (dxz + dyz)/2 − dz² is −0.03, with z along the axis of Vzz. These counts move charge from anions to cations, so they compare only between sites with like neighbours, and to about 0.03 electron. A positive imbalance makes Vzz more positive, but uneven p orbitals, which aren't counted, often outweigh it.", "At Y and Ni, a coarser mesh of k-points may change the gradient by up to a quarter, or by 0.04 × 10²¹ V/m² where it is small."]}, "run_times": {"this_property": ["Our DFT code, r²SCAN single point with electric field gradients, 2 runs (6 atoms): 22 s (2,704 k-points) and 38 s (5,780 k-points) on 4 vCPUs (AMD EPYC).", "Our DFT code, r²SCAN single point (6 atoms, 1,200 k-points): 20 s on 4 vCPUs (AMD EPYC).", "Together these used 5.3 vCPU-minutes."]}}